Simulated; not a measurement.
{"formula": "K5Np2F12", "space_group": "P-1", "property": "magnetic ground state among collinear orders", "method": {"name": "r²SCAN+U (U = 1 eV on Np)", "program": "dft", "known_error": "Our tests don't give its error for the magnetic order of a compound of Np or Pu, and it can choose the wrong order, or give one to a crystal that really has none."}, "notes": ["The moments are spins alone, and a site's is that within a sphere whose radius is about 0.4 of its atom's shortest bond.", "The values with spin–orbit coupling rest on a further run, with no atom moved and the spins started along c. All the others leave it out. A small change in an actinide's spin doesn't show that the coupling matters little.", "The polarisation is averaged over about 0.1 eV.", "The moments on neptunium are the spins alone, without the orbital moment, which opposes the spin and is usually as large or larger. The real moments on neptunium, and their order, may be quite different, or they may vanish."], "caution": "Some of these results are doubtful; see the notes after them.", "values": {"magnetic_order": "ferromagnetic", "kind_of_order_is_decided_in_this_method": false, "net_moment_μB_per_formula_unit": 7.0, "magnetisation_T": 0.24, "site_moments_μB": {"Np": 2.99}, "spin_polarisation_at_fermi_level_percent": 100, "whole_band_gap_of_the_insulating_spin_eV": 6.9, "with_spin_orbit": {"sizes_of_spin_moments_μB": {"Np": 2.86}, "net_spin_moment_μB_per_formula_unit": 6.74}, "without_it_on_the_same_k_points": {"sizes_of_spin_moments_μB": {"Np": 2.99}, "net_spin_moment_μB_per_formula_unit": 7.0}, "list_of_orders": [{"order": "spins opposed in none of the Np–Np pairs at 4.11 Å, all at 6.63 Å and none at 6.68 Å", "energy_meV_per_magnetic_atom": -0.1}, {"order": "parallel spins", "energy_meV_per_magnetic_atom": 0}, {"order": "spins opposed in none of the Np–Np pairs at 4.11 Å, all at 6.63 Å and all at 6.68 Å", "energy_meV_per_magnetic_atom": 0.0}, {"order": "spins opposed in none of the Np–Np pairs at 4.11 Å, none at 6.63 Å and all at 6.68 Å", "energy_meV_per_magnetic_atom": 0.1}, {"order": "spins opposed in all of the Np–Np pairs at 4.11 Å, none at 6.63 Å and none at 6.68 Å", "energy_meV_per_magnetic_atom": 15.6}]}, "structure": {"cell": {"a": 6.634, "b": 7.371, "c": 8.204, "alpha": 63.97, "beta": 85.25, "gamma": 73.89}, "sites": [["K", "1a", 0, 0, 0], ["K", "2i", 0.0278, 0.7036, 0.5655], ["K", "2i", 0.4904, 0.5076, 0.2351], ["Np", "2i", 0.4871, 0.0034, 0.2498], ["F", "2i", 0.2464, 0.8211, 0.2812], ["F", "2i", 0.2504, 0.3023, 0.2075], ["F", "2i", 0.3014, 0.3336, 0.5729], ["F", "2i", 0.3183, 0.7719, 0.9073], ["F", "2i", 0.3278, 0.9341, 0.5442], ["F", "2i", 0.3361, 0.1535, 0.9433]], "relaxed_in": "r²SCAN+U (U = 1 eV on Np)", "starting_structure": "a calculated one from the Alexandria database"}, "ground_state": {"method": "r²SCAN+U", "program": "dft", "energy_above_hull_meV_per_atom": 48}, "notes_on_the_results": {"notes": ["By their coarse meshes of k-points, the list's energies can be several meV off.", "The crystal's relaxation moved far from the starting structure.", "The crystal's relaxation began in space group C2/m with 19 atoms in the primitive cell, and didn't keep that symmetry.", "The magnetic order is undecided, since the lowest states are too close to rank with confidence. One of them has opposed spins and no net moment, and the values are for another.", "This is the lowest state found from 22 collinear starts. The list's distances and energies, per Np, are from rougher runs with fewer k-points, on the structure relaxed from parallel spins. With the full k-points, and relaxed only where that promised a gain, the best other state lies within 0.1 meV per Np of it. The list leaves out further states, from +2.5 up.", "The electrons with a U may settle in several states, and this is the lowest that a search found in this cell. The orbitals with a U have less symmetry than the starting structure, and the atoms were free to follow. An order of f orbitals can distort a crystal far more here than it really does.", "It is a half-metal, with its gap in the minority spin.", "The crystal comes out as a metal with its U, which suits insulators: a U favours moments, and an order of charges or orbitals that would open a gap can be missed."]}}